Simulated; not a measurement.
{"formula": "BaZrN2", "space_group": "I-42d", "property": "relaxed structure and formation energy", "method": {"name": "r²SCAN", "program": "dft", "known_error": "On compounds other than oxides and halides in our tests, it missed measured formation enthalpies by 0.06 eV per atom and volumes by 1.6% on average. Its competing phases and elements may have used any of our builds. Put on one zero, their energies agreed within 0.13 meV per atom in nine of ten, but about one magnetic run in fifty ended in another state."}, "notes": ["A learned potential took the relaxation's first steps, and DFT finished it. No distortion of lower symmetry was looked for, except any that an order of spins or orbitals brings, so the crystal may be unstable against one.", "The hull is built from a list of measured and predicted phases of these elements, in the same method. Most of those were relaxed by a learned potential and then loosely by DFT, which in a few left the potential's cell as it was.", "In our tests the cohesive energies of 22 transition metals missed by 0.4 eV per atom on average, and a compound carries its elements' errors in proportion.", "The formation energy is relative to bcc Ba, ω-Zr (lower in r²SCAN than its usual form) and N₂ molecules.", "The gap in r²SCAN is typically 20 to 30% too narrow, by our tests."], "values": {"formation_energy_eV_per_atom": -1.452, "energy_above_hull_meV_per_atom": 83, "cohesive_energy_eV_per_atom": 5.78, "band_gap_eV": 2.65, "gap_is_direct": false, "least_direct_gap_eV": 2.7, "density_g_per_cm3": 5.48, "volume_Å3_per_atom": 19.43, "magnetic_order": "none", "dimensions_of_bonding": 3, "is_polar": false, "nearest_neighbours_Å": {"Zr–N": 2.08, "Ba–N": 2.76}, "neighbours": {"Ba": "4 N at 2.76 Å [BaN₄, with angles of 99 and 134°; 4 more N at 3.69 Å]", "Zr": "4 N at 2.08 Å, 4 Ba at 3.70 Å and 4 Zr at 3.70 Å [ZrN₄ tetrahedron, angles 106 to 118°]", "N": "2 Zr at 2.08 Å (126° apart) and 2 Ba at 2.76 Å"}, "shortest_distances_of_other_pairs_Å": {"Ba–Ba": 3.7}, "lowest_mixture_of_other_formulas": [{"formula": "Ba5Zr2N6", "space_group": "P-1", "share_of_atoms": 0.65, "formation_energy_eV_per_atom": -1.178, "structure_is_by_analogy": true}, {"formula": "Zr3N4", "space_group": "Pnma", "share_of_atoms": 0.35, "formation_energy_eV_per_atom": -1.806, "structure_is_from": "the Materials Project"}], "energy_above_that_mixture_meV_per_atom": -54}, "measured": ["Measured on BaZrN2 (P4/nmm): band gap 1.97 eV (polycrystal, optical absorption edge).", "Measured on BaZrN2 (P4/nmm): smallest direct gap 1.99 eV (298 K, diffuse reflectance)."], "structure": {"cell": {"a": 6.004, "c": 8.625}, "sites": [["Ba", "4a", 0, 0, 0], ["Zr", "4b", 0, 0, 0.5], ["N", "8d", 0.3416, 0.25, 0.125]], "relaxed_in": "r²SCAN", "before_relaxation": {"source": "a calculated one from the Alexandria database", "space_group": "I-42d", "cell": {"a": 6.032, "c": 8.821}, "sites": [["Ba", "4a", 0, 0, 0], ["Zr", "4b", 0, 0, 0.5], ["N", "8d", 0.3419, 0.25, 0.125]]}}, "notes_on_the_results": {"notes": ["Through its 4 N, Ba shares corners with 4 Ba (Ba–N–Ba 84°) and 8 Zr. Through its 4 N, Zr shares corners with 8 Ba and 4 Zr (Zr–N–Zr 126°).", "The crystal lies 83 meV per atom above another structure of this formula, one from the Materials Project in space group P4/nmm. That structure has a formation energy of −1.534 eV per atom and 18.3 Å³ per atom, and is listed with 8 atoms in its primitive cell. On its own mesh of k-points, that structure's gap is 1.5 eV in r²SCAN. The Materials Project or the COD lists a sample in that space group.", "No moments survive from a start with parallel spins.", "The band gap is indirect, from Γ to a point near k = (0.27, 0, 0.95). The least direct gap lies at Γ. Here k is in the reciprocal axes of the conventional cell."]}, "run_times": {"relaxation_and_ground_state": ["The learned potential PET-MAD, first guess at the structure, which DFT may not use (8 atoms): 9 s on 4 vCPUs (Intel Xeon).", "r²SCAN single point, 2 runs (8 atoms): 15 s (75 k-points, spin-polarised) and 15 s (6×6×6 k-mesh) on 4 vCPUs (Intel Xeon).", "r²SCAN relaxation (8 atoms, 75 k-points, 5 steps): 8 s on 4 vCPUs (Intel Xeon).", "r²SCAN single point with band energies, 3 runs (8 atoms, 75 k-points): from 6 s (bands at 15 k-points) to 12 s (bands at 60 k-points) on 4 vCPUs (Intel Xeon), summing to 25 s.", "Together these used 4.8 vCPU-minutes."]}}